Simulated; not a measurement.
{"formula": "Y6As2Te3S", "space_group": "C2/m", "property": "plasma frequency and Fermi velocity", "method": {"name": "r²SCAN+rVV10", "program": "The DFT code and BoltzTraP2 26.3.1", "known_error": "In our tests on 28 metals, its plasma frequencies missed the measured ones by 13% in the median and were mostly too high, most of all in the magnets Fe and FeSn, at 1.7 and 2.6 times the measured."}, "notes": ["BoltzTraP2 interpolated the bands from 1453 irreducible k-points. The sums over the Fermi surface are at 300 K, without spin–orbit coupling. The plasma frequency is Drude's, unscreened. All electrons are taken to have one mean free path λ, which isn't calculated. Correlations that make electrons heavier are left out."], "values": {"plasma_frequency_eV": 2.78, "rms_fermi_velocity_1e5_m_per_s": 4.78, "resistivity_times_mean_free_path_1e-16_ohm_m2": 32.4, "lowest_plasma_frequency_eV": 2.07, "highest_plasma_frequency_eV": 3.24, "resistivity_times_mean_free_path_along_best_axis_1e-16_ohm_m2": 24.9, "resistivity_times_mean_free_path_along_worst_axis_1e-16_ohm_m2": 53.2}, "structure": {"cell": {"a": 18.434, "b": 4.147, "c": 8.47, "beta": 105.25}, "sites": [["Y", "4i", 0.1549, 0, 0.5973], ["Y", "4i", 0.1731, 0, 0.0642], ["Y", "4i", 0.4935, 0, 0.2776], ["As", "4i", 0.3335, 0, 0.1683], ["Te", "2a", 0, 0, 0], ["Te", "4i", 0.3322, 0, 0.6659], ["S", "2c", 0, 0, 0.5]], "relaxed_in": "r²SCAN+rVV10", "starting_structure": "a calculated one from the Alexandria database"}, "ground_state": {"method": "r²SCAN+rVV10", "program": "dft", "energy_above_hull_meV_per_atom": 25, "magnetic_order": "none"}, "notes_on_the_results": {"notes": ["The plasma frequency is 3.24 eV along b, 2.91 at 31° from the normal to the ab plane and 2.07 at 9° from [10−1], with a root mean square of 2.78. On their own k-mesh, these sums have 0.34 states per eV and atom at the Fermi level.", "The resistivity times λ is 24.9 × 10⁻¹⁶ Ω m² along b, 29.7 at 28° from [101] and 53.2 at 14° from [10−1], with a harmonic mean of 32.4."]}, "run_times": {"this_property": ["r²SCAN+rVV10 single point with band energies, 7 runs (12 atoms, 160 k-points): from 9 s (bands at 85 k-points) to 62 s (bands at 1,453 k-points) on 16 vCPUs (AMD EPYC), summing to 3.5 min.", "BoltzTraP2, band interpolation and Boltzmann transport, 4 runs (12 atoms, 5 bands): from 4 s (85 irreducible k-points) to 9 s (1,453 irreducible k-points) on 4 vCPUs (Intel Xeon), summing to 21 s.", "Together these used 57 vCPU-minutes."]}}